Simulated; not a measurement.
{"formula": "FeGe2", "space_group": "I4/mcm", "property": "barrier to an atom's migration", "of": {"atom": "Ge", "mechanism": "interstitial", "path": "the easiest"}, "method": {"name": "r²SCAN in a supercell, on paths from nudged elastic bands in the learned potential PET-OMat", "program": "The DFT code, with UPET 0.3.1 and ASE 3.30 for the paths", "known_error": "For self-interstitials in our tests, plain r²SCAN was within 0.06 eV of the measured barrier in four pure metals, and 0.8 eV above it in platinum."}, "notes": ["The barrier is the least energy, above the lowest form of one isolated interstitial, at which the hops that were found join into an endless path. The energy to make the interstitial, its binding to other defects, and zero-point motion are left out.", "The supercell has 48 atoms and repeats every 9.7 Å, with the crystal's lattice held. The interstitial is neutral, since the crystal is a metal.", "The potential's own figures and the hops' lengths come from structures that the learned potential PET-OMat relaxed and DFT didn't. The potential was trained on PBE.", "The limiting hop is that of DFT's path, and needn't be the one that sets the potential's own barrier.", "PET-OMat takes no spins as input, and learned mostly from parallel ones.", "The search follows a limited number of forms and hops, and can miss a lower path.", "Fixed settings of the search for hops, unless a run says otherwise: BFGS relaxes the defect's forms to 0.015 eV/Å or for 150 steps, whichever comes first. Each hop is first relaxed halfway along, in up to 5 of the roomiest ways past the atoms in between. Only hops that may bear on a barrier, and a few more, get a band, by one of those ways. Another way gets one only if its middle lies below that band's top, so a lower way can be missed. A band starts with 5 to 9 images between its ends, and has springs of 1 eV/Å² and the improved tangent. FIRE moves it to 0.3 eV/Å or for 25 steps, and then, with its top image climbing and looser limits for the others, to 0.04 eV/Å or for 80 steps. A band that passes a resting place is split there. A top image that hasn't settled is then moved on its own, by BFGS. A hop is given up if its ends relax to other places, if over 0.12 eV/Å is left on its top image, or if an atom jumps over 2.2 Å between images. In a larger cell BFGS relaxes each form and saddle to 0.01 eV/Å or for 110 steps, with a saddle kept from moving along its unstable mode, or along its band if none is found. It counts as lost there if its fastest atom's distance to one of its 4 nearest neighbours changes by over 0.3 Å. Any band still running 120 minutes into the search is stopped, and so is any relaxation at 180 minutes.", "Fixed settings of the denser bands in PET-OMat: up to 12 hops that still have no saddle, and may decide the easiest path or the barrier that was asked for, get such bands from two starts, and keep the lower. Those have 7 to 35 images between their ends, whatever number the run has set, and springs of 5 eV/Å². FIRE moves them whole for up to 250 steps, and only then do their top images climb, by BFGS. They are given up 220 minutes into the search, and in this potential the search's other two limits on time are 180 minutes longer than usual.", "Fixed settings of DFT's correction of a hop: it takes up to 10 quasi-Newton steps, which start from the potential's force constants and move no atom over 0.2 Å. They end once the next is predicted to change the energy by under 0.02 eV, or 0.06 after the last that is allowed, and that change is added. A saddle whose first forces reach 0.15 eV/Å (rms) is also tested by a step off it, if any step is left.", "The remaining notes are on the crystal's structure and ground state.", "r²SCAN puts the magnetic metals Cr, Fe and Co too low in energy beside many of their compounds, so one that has been made can seem unstable, most of all where that element is among its competing phases.", "r²SCAN can give a metal moments that are too large, or that the real one lacks, and can choose the wrong order."], "caution": "Some of these results are doubtful; see the notes after them.", "structure": {"cell": {"a": 5.911, "c": 4.918}, "sites": [["Fe", "4a", 0, 0, 0.25], ["Ge", "8h", 0.1546, 0.6546, 0]], "relaxed_in": "r²SCAN", "starting_structure": "a calculated one from the Materials Project"}, "values": {"barrier_eV": 0.06, "path_crosses_the_crystal": "in all three directions", "hops_calculated_in_DFT": [{"between": "form B and form B", "length_Å": 2.15, "direction": "along ⟨101⟩", "saddle_above_the_lowest_form_eV": 0.04}, {"between": "form A and form A", "atoms_move_by_Å": [0.82, 0.82], "saddle_above_the_lowest_form_eV": 0.06}, {"between": "form A and form B", "atoms_move_by_Å": [1.49, 1.32], "saddle_above_the_lowest_form_eV": 0.06}, {"between": "form A and form A", "atoms_move_by_Å": [1.49, 1.49, 1.29], "saddle_above_the_lowest_form_eV": 0.1}, {"between": "form A and form A", "atoms_move_by_Å": [1.33, 1.33], "saddle_above_the_lowest_form_eV": 0.18}], "energy_above_the_lowest_form_eV": {"form A": 0.0, "form B": 0.04, "form C": 0.06}, "neighbours_of_the_atom_that_moves_farthest": {"at_the_limiting_saddle": "4 Ge at 2.39 to 2.66 Å and 2 Fe at 2.53 Å", "nearest_other_atom_there": "Ge at 2.91 Å"}, "by_the_learned_potential_alone": {"barrier_without_size_correction_eV": 0.12, "energies_along_the_limiting_hop_without_size_correction_eV": [0.0, 0.02, 0.05, 0.13, 0.17, 0.1, 0.0], "limiting_hop_bows_by_Å": 0.1}}, "ground_state": {"method": "r²SCAN", "program": "dft", "energy_above_hull_meV_per_atom": 130, "magnetic_order": "antiferromagnetic"}, "notes_on_the_results": {"notes": ["As the potential relaxes it in this supercell, without DFT, the interstitial can rest in several forms. Form A is a pair of Ge atoms 2.31 Å apart, in place of one on a site of Ge. Form B, which is 0.16 eV higher, is at (0.14, 0.36, 0.11), with 4 Ge at 2.37 to 2.40 Å and 4 Fe at 2.49 to 2.90 Å. Form C, which is 0.18 eV higher, is a pair of Ge atoms 2.35 Å apart, in place of one on a site of Ge.", "The barrier isn't corrected for the strain between the defect and its periodic copies, which is often worth 0.1 eV. The potential's correction, from a cell of 288 atoms (16.7 Å), wasn't applied, since not every form and saddle could be followed into that cell. With the larger cell's energies, the potential's own barrier would go from 0.12 to 0.06 eV. No elastic band was run there, and its forms and saddles were only relaxed again, so one of them may have turned into another.", "The supercell's net moment is 0.0 μB with the interstitial at rest, and 0.0 at the saddle. Each was started from one pattern of spins, and other states of the spins or orbitals, which weren't searched, could shift the barrier.", "On the potential's interstitial and saddle, r²SCAN found forces of 0.11 eV/Å (rms). Relaxing them in r²SCAN moved atoms by up to 0.17 Å. That took 1 step for the interstitial and 1 step for the saddle.", "Of 40 candidate hops, the potential has a finished band for 11. The search dropped 11 of the 40 beforehand, for lying over about 5 eV halfway or for sliding to another resting place. With no correction for the cell's size, it has the limiting hop's top at 0.17 eV. The lowest hop that this calculation left to the potential is one from form B to form B, of 1.05 Å along c, with its top at 0.18 eV. Those with no finished band include one from form A to form B, in which 2 atoms move, by 0.91 and 0.82 Å, whose roughly relaxed middle lies at 0.16 eV.", "In the supercell the potential has 0.15 eV for the saddle that limits its own easiest path, and on the same structures, with no atom moved, a second potential, MACE-MPA-0, has 0.06 eV."]}, "run_times": {"this_property": ["The learned potential PET-OMat, relaxations and nudged elastic bands for an interstitial's hops, then single points of the smaller cell in MACE-MPA-0 (49 atoms, at least 11 paths, minima and saddles relaxed again with 289 atoms): 27 min on 16 vCPUs (AMD EPYC).", "The learned potential PET-OMat, finite-difference Hessian to precondition DFT's steps, 8 runs (49 atoms): 22 to 27 s each on 4 vCPUs (Intel Xeon), summing to 3.2 min.", "r²SCAN single point, 16 runs (49 atoms, 96 k-points, spin-polarised): 2.9 to 6.7 min each on 16 vCPUs (AMD EPYC), summing to 77 min.", "Together these used 28 vCPU-hours."]}}